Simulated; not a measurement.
{"formula": "La2Cu3Ga5", "space_group": "P-4m2", "property": "relaxed structure and formation energy", "method": {"name": "r²SCAN", "program": "dft", "known_error": "On alloys and other crystals with few anions or none in our tests, it missed measured formation enthalpies by 0.05 eV per atom and volumes by 1.5% on average. Its competing phases and elements may have used any of our builds. Put on one zero, their energies agreed within 0.13 meV per atom in nine of ten, but about one magnetic run in fifty ended in another state."}, "notes": ["A learned potential took the relaxation's first steps, and DFT finished it. No distortion of lower symmetry was looked for, except any that an order of spins or orbitals brings, so the crystal may be unstable against one.", "The hull is built from a list of measured and predicted phases of these elements, in the same method. Most of those were relaxed by a learned potential and then loosely by DFT, which in a few left the potential's cell as it was.", "In our tests the cohesive energies of 22 transition metals missed by 0.4 eV per atom on average, and a compound carries its elements' errors in proportion.", "The states at the Fermi level are averaged over about 0.1 eV.", "A label such as Cu1 counts that element's sites, in the structure's order.", "The formation energy is relative to double hcp La, fcc Cu and α-Ga.", "The relaxed crystal is itself among the listed phases, one from the Materials Project."], "structure": {"cell": {"a": 4.284, "c": 10.22}, "sites": [["La", "2g", 0, 0.5, 0.2438], ["Cu", "1a", 0, 0, 0], ["Cu", "1b", 0.5, 0.5, 0], ["Cu", "1c", 0.5, 0.5, 0.5], ["Ga", "1d", 0, 0, 0.5], ["Ga", "2g", 0, 0.5, 0.6339], ["Ga", "2g", 0, 0.5, 0.8833]], "relaxed_in": "r²SCAN", "before_relaxation": {"source": "a calculated one from the Materials Project", "space_group": "P-4m2", "cell": {"a": 4.285, "c": 10.23}, "sites": [["La", "2g", 0, 0.5, 0.244], ["Cu", "1a", 0, 0, 0], ["Cu", "1b", 0.5, 0.5, 0], ["Cu", "1c", 0.5, 0.5, 0.5], ["Ga", "1d", 0, 0, 0.5], ["Ga", "2g", 0, 0.5, 0.634], ["Ga", "2g", 0, 0.5, 0.8825]]}}, "values": {"formation_energy_eV_per_atom": -0.537, "energy_above_hull_meV_per_atom": 18, "cohesive_energy_eV_per_atom": 3.91, "band_gap_eV": 0.0, "states_at_fermi_level_per_eV_per_atom": 0.39, "unenhanced_sommerfeld_coefficient_mJ_per_K2_per_mol_of_atoms": 0.91, "density_g_per_cm3": 7.24, "volume_Å3_per_atom": 18.75, "magnetic_order": "none", "dimensions_of_bonding": 3, "is_polar": false, "nearest_neighbours_Å": {"Cu–Ga": 2.45, "Ga–Ga": 2.54, "La–Ga": 3.28}, "neighbours": {"La": "10 Ga (4 at 3.28, 4 at 3.30 and 2 at 3.38 Å) and 6 Cu (4 at 3.29 and 2 at 3.38 Å)", "Cu1 and Cu2": "4 Ga at 2.45 Å, 4 Cu at 3.03 Å and 4 La at 3.29 Å", "Cu3": "8 Ga (4 at 2.54 and 4 at 3.03 Å) and 4 La at 3.38 Å [distorted cuboctahedron]", "Ga1": "4 Ga at 2.54 Å, 4 Cu at 3.03 Å and 4 La at 3.38 Å [distorted cuboctahedron]", "Ga2": "2 Cu at 2.54 Å, 3 Ga (2 at 2.54 and 1 at 2.55 Å) and 4 La at 3.28 Å", "Ga3": "4 Cu at 2.45 Å, 1 Ga at 2.55 Å and 4 La at 3.30 Å"}, "lowest_mixture_of_other_formulas": [{"formula": "LaCu9Ga4", "space_group": "I4/mcm", "share_of_atoms": 0.4, "formation_energy_eV_per_atom": -0.272, "structure_is_by_analogy": true}, {"formula": "LaGa2", "space_group": "P6/mmm", "share_of_atoms": 0.386, "formation_energy_eV_per_atom": -0.819, "structure_is_from": "the Materials Project"}, {"formula": "LaCuGa3", "space_group": "I4mm", "share_of_atoms": 0.214, "formation_energy_eV_per_atom": -0.608}], "energy_above_that_mixture_meV_per_atom": 18}, "notes_on_the_results": {"notes": ["Another structure of this formula, one from Alexandria in space group Ibam, lies 18 meV per atom below the crystal. That structure has a formation energy of −0.555 eV per atom and 18.7 Å³ per atom, and is listed with 20 atoms in its primitive cell. On its own mesh of k-points, that structure's gap is zero in r²SCAN.", "No lower state came from starting with parallel or opposed spins."]}, "run_times": {"relaxation_and_ground_state": ["The learned potential PET-MAD, first guess at the structure, which DFT may not use (10 atoms): 11 s on 4 vCPUs (AMD EPYC).", "r²SCAN single point, 8 runs (10 atoms): from 12 s (192 k-points, light settings) to 35 s (192 k-points, spin-polarised, light settings) on 4 vCPUs (AMD EPYC), summing to 2.9 min.", "r²SCAN single point, 4 runs (20 atoms, spin-polarised, light settings): from 20 s (98 k-points) to 28 s (96 k-points) on 16 vCPUs (AMD EPYC), summing to 90 s.", "r²SCAN relaxation (10 atoms, 196 k-points, 5 steps): 30 s on 4 vCPUs (AMD EPYC).", "r²SCAN relaxation (10 atoms, 486 k-points, 4 steps): 15 s on 16 vCPUs (AMD EPYC).", "r²SCAN single point with band energies (10 atoms, 256 k-points, bands at 126 k-points): 15 s on 16 vCPUs (AMD EPYC).", "Together these used 46 vCPU-minutes."]}}